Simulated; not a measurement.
{"formula": "ZrSiS", "space_group": "P4/nmm", "property": "the optical frequencies, with the atoms that move in each", "method": {"name": "lattice dynamics at Γ, starting from the crystal as relaxed in vdW-DF-cx", "program": "VASP 6.6.1", "run_in": "vdW-DF-cx", "as_run": ["VASP calculated the vibrations at Γ from displacements in vdW-DF-cx, for the relaxed crystal."], "in_general": "The harmonic frequencies at the zone centre of the primitive cell are calculated in the ground state's own method and magnetic order, for a metal or an insulator. They leave out the longitudinal shift, anharmonicity and the rest of the zone, so they can't show that a crystal is stable. Against 15 or more crystals' measurements, r²SCAN's and HSE06's highest frequency was typically 2 or 3% off, more if soft. Our DFT code gives the force constants, or VASP the forces on displaced atoms, from which our own scripts take them. The scripts impose the crystal's symmetry and the acoustic sum rule, and find the modes."}, "notes": ["VASP calculated the vibrations at Γ from displacements in vdW-DF-cx, for the relaxed crystal."], "values": {"lowest_optical_vibration_at_Γ_in_cm⁻¹": 133, "highest_vibration_at_Γ_without_the_longitudinal_shift_in_cm⁻¹": 355}, "structure": {"origin_choice": 2, "cell": {"a": 3.536, "c": 8.039}, "sites": [["Zr", "2c", 0.25, 0.25, 0.2709], ["Si", "2a", 0.75, 0.25, 0], ["S", "2c", 0.25, 0.25, 0.6206]], "relaxed_in": "vdW-DF-cx", "starting_structure": "a measured one from the Crystallography Open Database"}, "notes_on_the_results": {"notes": ["Optical vibrations at Γ in cm⁻¹, each with the element that has the largest share of its kinetic energy: 133 (×2, 84% Zr), 196 (×2, 78% Si), 208 (86% Zr), 278 (78% S), 289 (×2, 63% S), 298 (86% S), 302 (100% Si), 321 (×2, 74% S), 346 (73% Si), 355 (×2, 84% Si).", "Each element's frequency in cm⁻¹, if one of its atoms moved in every primitive cell, all in step, with the other atoms held, as a root mean square over sites and directions: Zr 191, Si 287 and S 273. That leaves out the forces between an atom and its own copies, the nearest 3.5 Å away, so an atom that moved alone could be far faster. The root mean square of all the frequencies at Γ, with the three acoustic ones as zero, is 254 cm⁻¹."]}, "run_times": {"this_calculation": ["VASP, vdW-DF-cx forces in one displaced cell for Γ phonons, 12 runs (6 atoms, 864 k-points): 56 s to 2.9 min each on 16 vCPUs, summing to 24 min."]}}